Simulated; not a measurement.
{"formula": "TbMn2Ge2", "space_group": "I4/mmm", "property": "altermagnetism and spin splitting", "method": {"name": "r²SCAN", "program": "our DFT code", "known_error": "Its classing of a given order agreed with a second analysis for all 137 antiferromagnets in our tests, so it is as sure as the calculated order and structure."}, "notes": ["In the calculated order, spins are opposed in all of the Mn–Mn pairs at 2.89 Å and in none at 4.08 Å. The real crystal's pattern can be another.", "The class leaves out the moments of the 4f electrons that are held in the core, and so holds only while those have no order of their own.", "The remaining notes are on the crystal's structure and ground state.", "Tb is calculated as trivalent, with its 4f electrons held in the core, so their moment and levels are left out. Its PAW file is pslibrary's, regenerated with an added f projector that was set by agreement with VASP.", "r²SCAN can give a metal moments that are too large, or that the real one lacks, and can choose the wrong order.", "r²SCAN's large moments on Mn made several metals' volumes over 5% too large in our tests."], "caution": "The crystal's structure or ground state is in some doubt; see the notes after the results.", "values": {"is_altermagnet_without_4f_moments": false, "largest_spin_moment_within_a_sphere_without_4f_moments_μB": 3.53}, "structure": {"cell": {"a": 4.081, "c": 10.872}, "sites": [["Tb", "2a", 0, 0, 0], ["Mn", "4d", 0, 0.5, 0.25], ["Ge", "4e", 0, 0, 0.3843]], "relaxed_in": "r²SCAN", "starting_structure": "a calculated one from the Materials Project"}, "ground_state": {"method": "r²SCAN", "program": "our DFT code", "energy_above_hull_meV_per_atom": 0, "magnetic_order_without_4f_moments": "antiferromagnetic"}, "notes_on_the_results": {"notes": ["It isn't an altermagnet, since a translation takes one spin's atoms to the other's, which makes the two spins' bands the same at every k-point. None of the orders that were searched is one.", "The remaining notes are on the crystal's structure and ground state.", "In its magnetic order, a distortion shifts atoms by up to 0.03 Å, which is averaged out in the structure that is given."]}}